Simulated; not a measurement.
{"formula": "Na2PbRh2O6", "space_group": "C2/m", "property": "effective masses", "method": {"name": "r²SCAN without spin–orbit coupling or phonons, as the bare bands' conductivity masses, averaged over each edge's carriers at 300 K", "program": "The DFT code and BoltzTraP2 26.3.1"}, "notes": ["A carrier's mass is the harmonic mean over directions.", "The distance to the next band is the least at one k-point, among the states within 0.1 eV of the edge.", "Spin–orbit coupling on its heavy atoms can change the masses markedly.", "Coordinates of k are in the reciprocal axes of the conventional cell.", "The remaining notes are on the crystal's structure and ground state.", "In our tests on compounds of Rh, Ir, Pd, Pt or Au with oxygen or a halogen, the gap in r²SCAN was typically 30 to 50% narrower than HSE06's, which may itself be too wide."], "caution": "Some of these results are doubtful; see the notes after them.", "values": {"electron_mass_mₑ": 0.75, "electron_masses_by_direction_mₑ": {"at 4° from the normal to the ab plane": 0.81, "across that direction": 0.72}, "electron_density_of_states_mass_mₑ": 0.72, "effective_density_of_conduction_states_at_300_K_per_cm3": 1.5e+19, "conduction_bottom_at": "Γ", "distance_to_the_next_conduction_band_eV": 1.12, "hole_mass_mₑ": 4.2, "hole_masses_by_direction_mₑ": {"at 4° from a": 2.3, "along b": 4.5, "at 4° from the normal to the ab plane": 15}, "hole_density_of_states_mass_mₑ": 5.9, "effective_density_of_valence_states_at_300_K_per_cm3": 3.6e+20, "valence_top_at": "zone-boundary point k = (0, 1, 0)", "distance_to_the_next_valence_band_eV": 0.0}, "structure": {"cell": {"a": 5.433, "b": 9.624, "c": 5.722, "beta": 110.06}, "sites": [["Na", "4g", 0, 0.1704, 0], ["Pb", "2c", 0, 0, 0.5], ["Rh", "4h", 0, 0.3339, 0.5], ["O", "4i", 0.2811, 0, 0.3005], ["O", "8j", 0.2425, 0.181, 0.6952]], "relaxed_in": "r²SCAN", "starting_structure": "a calculated one from the Alexandria database"}, "ground_state": {"method": "r²SCAN", "program": "dft", "energy_above_hull_meV_per_atom": 31, "magnetic_order": "none"}, "notes_on_the_results": {"notes": ["The gap of these bands, 1.28 eV, is well under HSE06's with spin–orbit coupling, 2.25, but HSE06 can overstate the gaps of such compounds, so either may be the nearer."], "on_the_method": {"known_error": "We have no test on bands as narrow as its holes', whose masses depend strongly on the functional, and whose real carriers often hop as small polarons."}}, "run_times": {"this_property": ["r²SCAN single point with band energies, 4 runs (11 atoms, 80 k-points): from 4 s (bands at 129 k-points) to 10 s (bands at 320 k-points) on 16 vCPUs, summing to 27 s.", "r²SCAN single point with band energies (11 atoms, 80 k-points, bands at 105 k-points): 17 s on 4 vCPUs (Intel Xeon).", "BoltzTraP2, band interpolation and Boltzmann transport (11 atoms, 5 bands, 494 irreducible k-points): 12 s on 4 vCPUs (AMD EPYC).", "Together these used 9.1 vCPU-minutes."]}}